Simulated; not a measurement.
{"series": "Ni(CH3CH(CH2)CH3)(tmeda)Cl* (CH3CH(CH2)CH3 is isobutyl, C4H9) (tmeda is tetramethylethylenediamine, C6H16N2), on the clean faces of conductors", "what_changes": "the face", "about": "These values are gathered from the members' own records, and the series may have further members that aren't given here. A pair of members is compared in the methods that have both. The methods disagree on it if two put it in opposite orders, each by more than any stated margin, and it's otherwise too close to tell if one is within that margin. Signs are counted likewise. A percentage is null where the mean size is within the margin. Agreement between methods doesn't show that they're right.", "quantities": [{"quantity": "the energy of Ni(solid) + 10 CH4(g) + 2 NH3(g) + HCl(g) → Ni(CH3CH(CH2)CH3)(tmeda)Cl* + 11 H2(g), in eV", "methods_and_checks": ["Plane-wave PAW DFT. rev-vdW-DF2 made the structures and vibrations, from starts that learned potentials proposed, and r²SCAN+rVV10, optB88-vdW and RPBE are single points on those structures. optB88-vdW is close kin to rev-vdW-DF2, so their agreement shows little, and RPBE has no dispersion, so it binds large fragments too weakly. A star marks what is adsorbed. Each fragment is alone in its cell on a clean face, where a film that grows is crowded and rough. Energies are electronic, with no zero-point energy unless they say so. Against 9 binding energies of H, O and small molecules on Ru, Rh and Ir, derived from measurements, the mean absolute error was 0.33 eV (29% of the mean size) in rev-vdW-DF2, 0.49 (43%) in r²SCAN+rVV10, 0.33 (29%) in optB88-vdW and 0.29 (25%) in RPBE. In rev-vdW-DF2, all of them were too strong. RPBE's error is mostly that of NH₃ and two alkanes, which it binds too weakly or not at all. In rev-vdW-DF2, 7 differences between them of over 0.2 eV (0.61 on average) were 25% off, and 100% had the right sign. So rev-vdW-DF2 missed our pass mark (0.2 eV and 25%, with differences under 50% off and 85% right in sign). Trends between faces are barely tested. No measured case had a halogen, a precursor or a large ligand, or was on Mo or a compound. In all 26 whole reactions that were checked against tabulated enthalpies (of metal halides, carbonyls and RuO₄), all four methods put the way from the gaseous precursor to the film too far uphill, by a mean 1.6 to 1.9 eV a molecule (47% to 57% of the mean size). Their spread doesn't show this error, and how it's shared among the steps is unknown."], "members": [{"member": "NiAl(100)", "note": "In DFT 3 of its 5 starts didn't stay whole, and the lowest of those became Ni(tmeda)* + CH3CH(CH2)CH3* + Cl*, so this minimum may be a high and short-lived one, whose energy is no guide to how strongly the face binds it.", "rev-vdW-DF2": 6.33, "r²SCAN+rVV10": 7.19, "optB88-vdW": 5.96, "RPBE": 10.67}, {"member": "NiAl(110)", "rev-vdW-DF2": 6.96, "r²SCAN+rVV10": 7.76, "optB88-vdW": 6.55, "RPBE": 10.98}, {"member": "Ni₂Al₃(10-11)", "note": "It has a moment in r²SCAN+rVV10 that differs from rev-vdW-DF2's by over 2 μB, so that energy may include the slab's own magnetism. In DFT 4 of its 5 starts didn't stay whole, and the lowest of those became Ni(tmeda)* + CH3CH(CH2)CH3* + Cl*, so this minimum may be a high and short-lived one, whose energy is no guide to how strongly the face binds it.", "rev-vdW-DF2": 6.82, "r²SCAN+rVV10": 7.39, "optB88-vdW": 6.42, "RPBE": 10.64}], "agreement": {"margin": 0.05, "all methods but RPBE": {"on_each_member's_sign": {"agree": 3, "disagree": 0}, "on_each_pair's_order": {"agree": 3, "disagree": 0}}, "all methods": {"on_each_member's_sign": {"agree": 3, "disagree": 0}, "on_each_pair's_order": {"agree": 2, "disagree": 0, "too_close_to_tell": 1}}, "r²SCAN+rVV10 against rev-vdW-DF2": {"on_each_member's_sign": {"agree": 3, "disagree": 0}, "on_each_pair's_order": {"agree": 3, "disagree": 0}, "mean_difference": 0.743, "mean_absolute_difference_as_percent_of_the_mean_size": 11.1, "mean_absolute_difference_in_changes_between_members_as_percent_of_their_mean_size": 46.0}, "optB88-vdW against rev-vdW-DF2": {"on_each_member's_sign": {"agree": 3, "disagree": 0}, "on_each_pair's_order": {"agree": 3, "disagree": 0}, "mean_difference": -0.393, "mean_absolute_difference_as_percent_of_the_mean_size": 5.9, "mean_absolute_difference_in_changes_between_members_as_percent_of_their_mean_size": 6.3}, "RPBE against rev-vdW-DF2": {"on_each_member's_sign": {"agree": 3, "disagree": 0}, "on_each_pair's_order": {"agree": 2, "disagree": 0, "too_close_to_tell": 1}, "mean_difference": 4.06, "mean_absolute_difference_as_percent_of_the_mean_size": 60.6, "mean_absolute_difference_in_changes_between_members_as_percent_of_their_mean_size": 82.5}}}]}